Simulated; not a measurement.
{"formula": "Zn3WN4", "space_group": "I-42m", "property": "phonon spectrum", "method": {"name": "harmonic phonons by finite displacements in r²SCAN", "program": "The DFT code for the forces and phonopy 4.13 for the interpolation, with our own scripts for the force constants and sums", "known_error": "In our tests of r²SCAN on insulators without moments, the highest optical frequency at Γ, without any longitudinal shift, was typically 1.3% from the measured one (91 crystals) and the entropy at 298 K 1.2% (62), with nine in ten within about 6 and 4%, but one soft polar mode was 30% too low."}, "notes": ["The force constants are from frozen waves at 10 distinct wavevectors, on a superlattice that is at least 13 Å across.", "The LO–TO splitting is from Born charges and ε∞ found by perturbation theory with r²SCAN.", "The sums over the modes are given whether or not the crystal survives to each temperature, and leave out anharmonicity and thermal expansion.", "An instability between the calculated wavevectors could be missed, as could a weak one to a uniform strain.", "The Debye temperature is that of a Debye spectrum with the same mean frequency, and can lie far from the usual one, which rests on the sound waves.", "The dispersion's lines are in the reciprocal axes of the conventional cell, and run from Γ up to the wave that doubles the primitive cell. A point with * is interpolated, which is least sure for the lowest branches, and can make a real mode imaginary. At ζ = 0 the longitudinal modes have their shift for that direction.", "Wavevectors q are in the reciprocal axes of the conventional cell.", "The values leave out spin–orbit coupling.", "The remaining notes are on the crystal's structure and ground state.", "The gap in r²SCAN is typically 20 to 30% too narrow, by our tests."], "caution": "The crystal's structure or ground state is in some doubt; see the notes after the results.", "values": {"has_imaginary_modes": false, "highest_frequency_cm-1": 890, "optical_frequencies_at_gamma_cm-1": [146, 146, 153, 158, 173, 173, 212, 212, 230, 431, 435, 435, 456, 456, 504, 550, 562, 702, 702, 720, 888], "frequencies_at_zone_boundary_cm-1": {"q = (1/2, 0, 1/2)": [94, 109, 118, 130, 141, 147, 173, 174, 179, 193, 216, 220, 399, 442, 456, 482, 489, 505, 510, 553, 709, 752, 796, 883], "q = (0, 0, 1)": [97, 97, 121, 121, 144, 148, 150, 150, 160, 204, 228, 228, 427, 427, 451, 458, 458, 469, 557, 580, 717, 717, 824, 887], "q = (1/2, 1/2, 0)": [104, 104, 104, 106, 109, 122, 150, 165, 206, 209, 233, 237, 403, 418, 433, 487, 490, 514, 517, 546, 732, 741, 758, 890]}, "dispersion_cm-1": {"(ζ, 0, 0)": {"ζ = 0": [0, 0, 0, 146, 146, 153, 158, 173, 176, 212, 230, 231, 431, 435, 448, 456, 482, 504, 550, 562, 702, 720, 818, 888], "ζ = 1/4*": [48, 61, 95, 132, 144, 156, 158, 173, 174, 208, 224, 229, 408, 445, 451, 465, 492, 505, 540, 555, 701, 730, 812, 886], "ζ = 1/2": [99, 109, 111, 118, 157, 157, 161, 173, 175, 195, 215, 224, 397, 446, 459, 473, 494, 501, 512, 552, 705, 761, 793, 883], "ζ = 3/4*": [103, 103, 118, 136, 139, 142, 154, 158, 177, 203, 222, 224, 410, 446, 450, 468, 475, 476, 524, 569, 712, 753, 804, 884], "ζ = 1": [97, 97, 121, 121, 144, 148, 150, 150, 160, 204, 228, 228, 427, 427, 451, 458, 458, 469, 557, 580, 717, 717, 824, 887]}, "(ζ, ζ, 0)": {"ζ = 0": [0, 0, 0, 146, 146, 153, 158, 173, 176, 212, 230, 231, 431, 435, 448, 456, 482, 504, 550, 562, 702, 720, 818, 888], "ζ = 1/8*": [32, 44, 74, 142, 142, 151, 158, 170, 180, 214, 224, 229, 420, 430, 453, 466, 490, 505, 545, 557, 706, 714, 818, 887], "ζ = 1/4": [62, 86, 125, 128, 133, 142, 153, 170, 180, 217, 222, 226, 416, 417, 445, 488, 500, 504, 532, 550, 709, 717, 808, 886], "ζ = 3/8*": [89, 109, 112, 121, 124, 130, 132, 178, 187, 214, 230, 232, 406, 425, 429, 492, 494, 511, 520, 547, 721, 727, 784, 888], "ζ = 1/2": [104, 104, 104, 106, 109, 122, 150, 165, 206, 209, 233, 237, 403, 418, 433, 487, 490, 514, 517, 546, 732, 741, 758, 890]}, "(0, 0, ζ)": {"ζ = 0": [0, 0, 0, 146, 146, 154, 158, 173, 173, 212, 212, 249, 435, 435, 456, 456, 476, 504, 550, 562, 702, 702, 824, 888], "ζ = 1/4*": [31, 31, 49, 144, 144, 154, 156, 169, 169, 215, 215, 245, 434, 434, 456, 456, 472, 498, 552, 566, 704, 704, 824, 888], "ζ = 1/2": [60, 60, 96, 138, 138, 151, 153, 161, 161, 221, 221, 234, 431, 431, 457, 457, 463, 485, 554, 573, 710, 710, 824, 887], "ζ = 3/4*": [84, 84, 129, 129, 135, 146, 152, 153, 153, 217, 226, 226, 428, 428, 454, 457, 457, 473, 556, 578, 715, 715, 824, 887], "ζ = 1": [97, 97, 121, 121, 144, 148, 150, 150, 160, 204, 228, 228, 427, 427, 451, 458, 458, 469, 557, 580, 717, 717, 824, 887]}}, "density_of_states": {"bin_width_cm-1": 50, "percent_of_modes": [1, 5, 19, 12, 13, 0, 0, 0, 10, 12, 8, 3, 0, 0, 7, 4, 2, 4]}, "mean_frequency_cm-1": 368, "mean_frequency_by_element_cm-1": {"Zn": 175, "W": 198, "N": 555}, "debye_temperature_of_the_mean_frequency_K": 705, "widest_gap_cm-1": 148, "branch_groups": [{"branches": 12, "range_cm-1": [0, 249], "kinetic_energy_percent": {"Zn": 71, "W": 23}}, {"branches": 8, "range_cm-1": [397, 580], "kinetic_energy_percent": {"N": 94}}, {"branches": 3, "range_cm-1": [699, 824], "kinetic_energy_percent": {"N": 91}}, {"branches": 1, "range_cm-1": [883, 890], "kinetic_energy_percent": {"N": 100}}], "zero_point_energy_meV_per_atom": 68.4, "vibrational_free_energy_meV_per_atom": {"50 K": 68, "100 K": 66, "200 K": 56, "298 K": 39, "600 K": -51, "1000 K": -224}, "vibrational_entropy_J_per_K_mol_atoms": {"50 K": 1.4, "100 K": 5.6, "200 K": 13.8, "298 K": 20.6, "600 K": 35.3, "1000 K": 47.4}, "isochoric_heat_capacity_J_per_K_mol_atoms": {"50 K": 3.6, "100 K": 8.8, "200 K": 15.1, "298 K": 18.7, "600 K": 22.9, "1000 K": 24.1}, "isochoric_specific_heat_at_298_K_J_per_g_K": 0.343, "mean_on_site_force_constant_N_per_m": {"Zn": 142, "W": 764, "N": 282}, "rms_displacement_along_one_axis_at_298_K_Å": {"Zn": 0.079, "W": 0.057, "N": 0.074}, "rms_displacement_along_one_axis_at_0_K_Å": {"Zn": 0.042, "W": 0.026, "N": 0.052}, "rms_displacement_by_axis_at_298_K_Å": {"Zn": {"c": 0.081, "perpendicular to c": 0.078}, "W": {"c": 0.059, "perpendicular to c": 0.055}, "N": {"c": 0.076, "perpendicular to c": 0.073}}}, "structure": {"cell": {"a": 4.615, "c": 9.114}, "sites": [["Zn", "2a", 0, 0, 0], ["Zn", "4d", 0, 0.5, 0.25], ["W", "2b", 0, 0, 0.5], ["N", "8i", 0.2341, 0.2341, 0.3813]], "relaxed_in": "r²SCAN", "starting_structure": "a calculated one from the Alexandria database"}, "ground_state": {"method": "r²SCAN", "program": "dft", "energy_above_hull_meV_per_atom": 11, "magnetic_order": "none"}, "notes_on_the_results": {"notes": ["The optical frequencies at Γ are without the shift of the longitudinal modes, which takes none above the highest.", "The zone's boundary is listed only where a wave doubles the cell. The softest mode there has 53% of its kinetic energy on W and 38% on Zn.", "The remaining notes are on the crystal's structure and ground state.", "The crystal lies 11 meV per atom above another structure of this formula, one from the Materials Project in space group Pmn2_1."]}, "run_times": {"this_property": ["r²SCAN single point, 11 runs (8 atoms, 256 k-points): 9 to 25 s each on 4 vCPUs (AMD EPYC), summing to 3.8 min.", "r²SCAN single point, 67 runs: from 9 s (16 atoms, 128 k-points) to 57 s (32 atoms, 64 k-points) on 16 vCPUs (AMD EPYC), summing to 24 min.", "r²SCAN DFPT permittivity and Born charges with their ground state (8 atoms, 147 k-points, further k-points of its own for the field's response): 14 s on 4 vCPUs (AMD EPYC).", "phonopy, phonon spectrum and thermal properties from given force constants (8 atoms): 2 s on 4 vCPUs (Intel Xeon).", "phonopy, phonon density of states from given force constants (8 atoms): 2 s on 4 vCPUs (Intel Xeon).", "phonopy, phonon dispersion from given force constants (8 atoms): 1 s on 4 vCPUs (Intel Xeon).", "Together these used 6.7 vCPU-hours."]}}